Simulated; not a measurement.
{"formula": "Si3N4", "crystal": "β-Si3N4", "space_group": "P6_3/m", "property": "how much a point defect lowers the lattice thermal conductivity", "of": {"defect": "Au on Si's site", "site": "6h (0.1754, 0.406, 0.25)", "charge": -3, "unpaired_electrons": 0, "guest's_distance_from_that_site_in_r²SCAN_Å": 0.64, "masses_amu": {"Au": 197.0, "Si": 28.1}, "1e20_per_cm3_as_percent_of_the_atoms": 0.1}, "series": ["Defects on Si's site in β-Si3N4, at a charge of −3, as scatterers of heat", "Au on Si's site in β-Si3N4, at each charge, as a scatterer of heat", "Au on Si's site in different crystals, at a charge of −3, as a scatterer of heat"], "method": {"programs": "VASP 6.6.1 for the forces, phono3py 4.13 for three-phonon scattering and the Boltzmann equation, FourPhonon 1.3 for four-phonon scattering, and our own scripts for the sum over the three lowest branches, isotope scattering (by Tamura's formula), relaxations, force constants and T-matrix", "steps": ["The defect's spin and starting structure were taken from a separate search of ours in VASP, among several structures. By that search's energies in r²SCAN, set against HSE06's band edges, this is its stable charge for Fermi levels from 3.44 to 5.77 eV above the valence-band top, in a gap of 5.77 eV.", "It was relaxed in r²SCAN in supercells of 84 and 210 sites, and from r²SCAN's structure in HSE06 and in PBEsol in 84, each at that method's own lattice constants, in a uniform background charge. Its distances and stretching constants are given for the large supercell in r²SCAN, and for the small one in the other two.", "In each of those, force constants were calculated for the guest and its first neighbours, and for any far-moved or spin-bearing atoms and their neighbours, by moves of ±0.02 Å, with symmetry used for equivalent atoms. In r²SCAN's small supercell that was done for the nearest 18 atoms, out to about the second neighbours, and every method takes the outer ones' part from there. HSE06 and PBEsol take the change from the small supercell to the large one from r²SCAN. Further out, to about 9 Å, the change in the force constants comes from the defect's strain and the pure crystal's third-order constants.", "Each phonon's rate of scattering is the T-matrix's, which holds to all orders for one defect in an endless crystal (after Mingo and others, 2010). It's averaged over the defect's orientations, multiplied by the concentration, and added to the phonon's other rates. A rate that is given for a frequency is a weighted mean over the phonons within about 12% of it, each scaled to it as the fourth power (or within about 20% and as the square, for the pure crystal's). So near a sharp resonance it can be far from the rate at that very frequency. Mass and bonds interfere, so their separate parts don't add up to the whole. A resonance here is a frequency at which one scattering channel's phase shift rises through an odd multiple of π/2, where that channel scatters as strongly as it can. It may be sharp or very broad, and is counted only if the shift goes on by at least 0.1π before it falls back. The shifts are found with the crystal's spectrum smoothed over about 0.2% of its highest frequency, so a resonance that needs a sharper feature of that spectrum, such as a flat band's edge, isn't counted. In 200 tests on coarser grids of frequencies and wavevectors, 96% gave the same result within 3%. In the others the lowest resonance moved by up to 60%, or was found on only one grid.", "The pure crystal was relaxed in each method, at 0 K and with no thermal expansion. HSE06's was relaxed in r²SCAN with the hybrid's change in the forces and stress added, as found in a supercell of 84 atoms.", "Its harmonic force constants come from moving each atom by ±0.02 Å, in r²SCAN in a supercell of 210 atoms. HSE06's and PBEsol's are those, plus the method's own difference from r²SCAN in 84 atoms. Each supercell has one k-point, away from Γ, and a cutoff of 420 eV. The dipoles' long-range part has VASP's Born charges in PBEsol, and the electronic permittivity in r²SCAN from our DFT code. It's multiplied by 1.01 in HSE06 and 0.93 in PBEsol, as fitted to their distant force constants.", "Its third- and fourth-order constants were fitted to the forces in small, randomly shaken supercells, in r²SCAN and in PBEsol. HSE06 has no fit of its own. It takes r²SCAN's, with the third order multiplied by 1.01, the ratio of the two methods' cubic forces in one shaken supercell.", "The conductivity is the lattice's alone, with three-phonon, four-phonon and natural isotope scattering, and is a mean over directions unless one is named. Relaxation times were summed over a mesh of 1,701 wavevectors, except in the three lowest branches, which our own script summed over 6,000 distinct ones that crowd towards Γ. There the three- and four-phonon rates are interpolated, with the three-phonon ones near Γ calculated on meshes two and four times as fine. For longer waves than were calculated, both are taken to fall as the square of the frequency. What the full solution of the Boltzmann equation adds to the relaxation times' result was taken from a mesh of 275 wavevectors, and the tunnelling between branches was added."], "known_error": "This method missed our pass mark against measurements at 300 K. For 11 impurities that give few free carriers, r²SCAN's added thermal resistivity is typically off by a factor of 1.6, either way, where the mark was 1.5. The worst three are off by 2.5 to 3, and the conductivity itself typically by 22%. Of 21 pairs of their samples that differ clearly, 15 are in the right order. A twelfth impurity gave no result. It's much worse for dopants that give free carriers. For five in Si, 3C-SiC and GaN, the measured added resistivity is typically four times r²SCAN's, and can be far more, probably because the carriers' own scattering is left out. So these values aren't those of a crystal with that many free carriers. The change in the force constants is cut off beyond the nearest atoms, in every method alike. Against r²SCAN's own forces for a frozen sound wave, on ten dopants, that put the bonds' part of the scattering off by about 10% in the middle of the acoustic band, and by a typical factor of 1.5 (2.7 at worst) at the lowest frequencies tested, either way. Against published calculations of 12 defects, r²SCAN's added resistivity is within 40% for nine. For three shallow dopants it's about two to four times smaller than theirs, which we haven't explained."}, "results": {"r²SCAN": {"mean_conductivity_at_300_K_without_free_carriers_W_per_m_K": {"pure": 208, "1e17 per cm³": 206, "1e18 per cm³": 190, "1e19 per cm³": 129, "1e20 per cm³": 47.7, "1e21 per cm³": 15.9}, "defects_per_cm3_that_lower_it_by": {"a tenth": 1.2e+18, "half": 1.9e+19}, "with_1e20_defects_per_cm3": {"fall_at_300_K_percent": 77, "added_thermal_resistivity_at_300_K_m_K_per_kW": 16, "conductivity_at_300_K_with_part_of_the_scattering_W_per_m_K": {"the change of mass alone": 71.0, "the change of the bonds alone": 65.9}, "other_conductivities_W_per_m_K": {"across c, at 300 K": {"pure": 143, "with_defects": 37.0}, "along c, at 300 K": {"pure": 337, "with_defects": 69.1}, "at 200 K": {"pure": 395, "with_defects": 62.7}, "at 400 K": {"pure": 137, "with_defects": 40.4}, "at 600 K": {"pure": 80.8, "with_defects": 31.9}, "with boundaries that limit free paths to 20 nm, at 300 K": {"pure": 25.1, "with_defects": 14.2}, "with boundaries that limit free paths to 100 nm, at 300 K": {"pure": 66.8, "with_defects": 22.1}, "with boundaries that limit free paths to 1000 nm, at 300 K": {"pure": 143, "with_defects": 28.5}}, "below_which_half_of_the_heat_is_carried_by_relaxation_times_at_300_K": {"frequency_THz": {"pure": 5.0}, "free_path_nm": {"pure": 260}}, "mean_scattering_rates_of_phonons_at_300_K_per_ns": {"2 THz": {"by_the_defects": 420, "by_their_mass_alone": 8.1, "by_their_bonds_alone": 3.3, "in_the_pure_crystal": 5.8}, "3 THz": {"by_the_defects": 350, "by_their_mass_alone": 120, "by_their_bonds_alone": 70, "in_the_pure_crystal": 13}, "4 THz": {"by_the_defects": 130, "by_their_mass_alone": 450, "by_their_bonds_alone": 210, "in_the_pure_crystal": 17}, "6 THz": {"by_the_defects": 210, "by_their_mass_alone": 140, "by_their_bonds_alone": 260, "in_the_pure_crystal": 37}, "8 THz": {"by_the_defects": 240, "by_their_mass_alone": 83, "by_their_bonds_alone": 250, "in_the_pure_crystal": 52}, "12 THz": {"by_the_defects": 220, "by_their_mass_alone": 71, "by_their_bonds_alone": 220, "in_the_pure_crystal": 86}}}, "lowest_resonance": {"frequency_THz": 1.9}, "the_guest's_neighbours": [{"to": "1 N", "distance_Å": 2.01, "stretching_constant_eV_per_Å2": 15.5}, {"to": "1 N", "distance_Å": 2.06, "stretching_constant_eV_per_Å2": 14.1}, {"to": "1 N", "distance_Å": 2.27, "stretching_constant_eV_per_Å2": 5.0}, {"to": "1 N", "distance_Å": 2.43, "stretching_constant_eV_per_Å2": 2.3}, {"to": "1 Si", "distance_Å": 2.43, "stretching_constant_eV_per_Å2": 5.3}], "Si's_neighbours_in_the_pure_crystal": [{"to": "4 N", "distance_Å": 1.73, "stretching_constant_eV_per_Å2": 15.8}], "principal_stiffnesses_against_moving_that_atom_alone_eV_per_Å2": {"Au": [5.5, 13.9, 31.4], "Si in the pure crystal": [33.6, 36.5, 38.8]}}, "HSE06": {"mean_conductivity_at_300_K_without_free_carriers_W_per_m_K": {"pure": 207, "1e17 per cm³": 205, "1e18 per cm³": 192, "1e19 per cm³": 136, "1e20 per cm³": 51.6, "1e21 per cm³": 16.6}, "defects_per_cm3_that_lower_it_by": {"a tenth": 1.5e+18, "half": 2.3e+19}, "with_1e20_defects_per_cm3": {"fall_at_300_K_percent": 75, "added_thermal_resistivity_at_300_K_m_K_per_kW": 15, "conductivity_at_300_K_with_part_of_the_scattering_W_per_m_K": {"the change of mass alone": 71.2, "the change of the bonds alone": 72.1}, "other_conductivities_W_per_m_K": {"across c, at 300 K": {"pure": 143, "with_defects": 39.8}, "along c, at 300 K": {"pure": 336, "with_defects": 75.1}, "at 200 K": {"pure": 391, "with_defects": 66.7}, "at 400 K": {"pure": 137, "with_defects": 43.9}, "at 600 K": {"pure": 81.0, "with_defects": 34.7}, "with boundaries that limit free paths to 20 nm, at 300 K": {"pure": 25.3, "with_defects": 14.8}, "with boundaries that limit free paths to 100 nm, at 300 K": {"pure": 67.2, "with_defects": 24.1}, "with boundaries that limit free paths to 1000 nm, at 300 K": {"pure": 143, "with_defects": 32.2}}, "below_which_half_of_the_heat_is_carried_by_relaxation_times_at_300_K": {"frequency_THz": {"pure": 5.0}, "free_path_nm": {"pure": 260}}, "mean_scattering_rates_of_phonons_at_300_K_per_ns": {"2 THz": {"by_the_defects": 200, "by_their_mass_alone": 8.0, "by_their_bonds_alone": 1.9, "in_the_pure_crystal": 6.0}, "3 THz": {"by_the_defects": 250, "by_their_mass_alone": 120, "by_their_bonds_alone": 32, "in_the_pure_crystal": 13}, "4 THz": {"by_the_defects": 76, "by_their_mass_alone": 450, "by_their_bonds_alone": 120, "in_the_pure_crystal": 17}, "6 THz": {"by_the_defects": 210, "by_their_mass_alone": 140, "by_their_bonds_alone": 260, "in_the_pure_crystal": 37}, "8 THz": {"by_the_defects": 240, "by_their_mass_alone": 82, "by_their_bonds_alone": 250, "in_the_pure_crystal": 53}, "12 THz": {"by_the_defects": 210, "by_their_mass_alone": 72, "by_their_bonds_alone": 210, "in_the_pure_crystal": 86}}}, "lowest_resonance": {"frequency_THz": 1.8}, "the_guest's_neighbours": [{"to": "1 N", "distance_Å": 2.01, "stretching_constant_eV_per_Å2": 15.8}, {"to": "1 N", "distance_Å": 2.05, "stretching_constant_eV_per_Å2": 13.6}, {"to": "1 N", "distance_Å": 2.24, "stretching_constant_eV_per_Å2": 5.4}, {"to": "1 N", "distance_Å": 2.45, "stretching_constant_eV_per_Å2": 2.0}], "Si's_neighbours_in_the_pure_crystal": [{"to": "4 N", "distance_Å": 1.73, "stretching_constant_eV_per_Å2": 16.1}], "principal_stiffnesses_against_moving_that_atom_alone_eV_per_Å2": {"Au": [4.7, 11.8, 29.4], "Si in the pure crystal": [33.9, 37.0, 39.3]}}, "PBEsol": {"mean_conductivity_at_300_K_without_free_carriers_W_per_m_K": {"pure": 165, "1e17 per cm³": 163, "1e18 per cm³": 152, "1e19 per cm³": 106, "1e20 per cm³": 41.0, "1e21 per cm³": 13.8}, "defects_per_cm3_that_lower_it_by": {"a tenth": 1.4e+18, "half": 2.1e+19}, "with_1e20_defects_per_cm3": {"fall_at_300_K_percent": 75, "added_thermal_resistivity_at_300_K_m_K_per_kW": 18, "conductivity_at_300_K_with_part_of_the_scattering_W_per_m_K": {"the change of mass alone": 60.9, "the change of the bonds alone": 61.6}, "other_conductivities_W_per_m_K": {"across c, at 300 K": {"pure": 113, "with_defects": 31.8}, "along c, at 300 K": {"pure": 267, "with_defects": 59.5}, "at 200 K": {"pure": 306, "with_defects": 53.1}, "at 400 K": {"pure": 110, "with_defects": 34.8}, "at 600 K": {"pure": 65.5, "with_defects": 27.4}, "with boundaries that limit free paths to 20 nm, at 300 K": {"pure": 23.3, "with_defects": 13.1}, "with boundaries that limit free paths to 100 nm, at 300 K": {"pure": 59.0, "with_defects": 19.8}, "with boundaries that limit free paths to 1000 nm, at 300 K": {"pure": 118, "with_defects": 25.5}}, "below_which_half_of_the_heat_is_carried_by_relaxation_times_at_300_K": {"frequency_THz": {"pure": 4.9}, "free_path_nm": {"pure": 210}}, "mean_scattering_rates_of_phonons_at_300_K_per_ns": {"2 THz": {"by_the_defects": 290, "by_their_mass_alone": 11, "by_their_bonds_alone": 3.2, "in_the_pure_crystal": 7.8}, "3 THz": {"by_the_defects": 460, "by_their_mass_alone": 140, "by_their_bonds_alone": 31, "in_the_pure_crystal": 17}, "4 THz": {"by_the_defects": 180, "by_their_mass_alone": 470, "by_their_bonds_alone": 67, "in_the_pure_crystal": 21}, "6 THz": {"by_the_defects": 250, "by_their_mass_alone": 130, "by_their_bonds_alone": 280, "in_the_pure_crystal": 45}, "8 THz": {"by_the_defects": 240, "by_their_mass_alone": 79, "by_their_bonds_alone": 250, "in_the_pure_crystal": 66}, "12 THz": {"by_the_defects": 220, "by_their_mass_alone": 67, "by_their_bonds_alone": 210, "in_the_pure_crystal": 110}}}, "lowest_resonance": {"frequency_THz": 2.1}, "the_guest's_neighbours": [{"to": "1 N", "distance_Å": 2.01, "stretching_constant_eV_per_Å2": 14.8}, {"to": "1 N", "distance_Å": 2.05, "stretching_constant_eV_per_Å2": 13.5}, {"to": "1 N", "distance_Å": 2.23, "stretching_constant_eV_per_Å2": 5.4}, {"to": "1 N", "distance_Å": 2.38, "stretching_constant_eV_per_Å2": 2.4}, {"to": "1 Si"}], "Si's_neighbours_in_the_pure_crystal": [{"to": "4 N", "distance_Å": 1.74, "stretching_constant_eV_per_Å2": 15.6}], "principal_stiffnesses_against_moving_that_atom_alone_eV_per_Å2": {"Au": [6.3, 15.1, 30.9], "Si in the pure crystal": [31.8, 35.1, 37.2]}}}, "structure": {"host": {"cell_in_Å": {"r²SCAN": {"a": 7.605, "c": 2.906}, "HSE06": {"a": 7.598, "c": 2.902}, "PBEsol": {"a": 7.626, "c": 2.911}}, "sites_in_r²SCAN": [["Si", "6h", 0.1754, 0.406, 0.25], ["N", "2c", 0.3333, 0.6667, 0.25], ["N", "6h", 0.3303, 0.299, 0.25]], "starting_structure": "a measured one from the Crystallography Open Database"}, "the_guest's_place_in_r²SCAN_as_fractions_of_the_cell": [0.136, 0.336, 0.101], "nearby_atoms_in_r²SCAN_in_Å_from_the_guest_with_x_along_a_and_y_in_the_plane_of_a_and_b": [["Au", 0.0, 0.0, 0.0], ["N", 1.95, -0.2, 0.46], ["N", -1.45, 0.33, -1.42], ["N", -0.9, -0.09, 2.08], ["N", 0.28, 2.37, 0.46], ["Si", -0.01, 0.48, -2.38], ["Si", -2.35, -1.05, -1.05], ["Si", 2.5, -0.67, -1.03], ["N", 1.65, -0.22, -2.5], ["N", -2.25, -2.0, 0.43], ["Si", -2.22, -1.05, 1.92], ["Si", 2.53, -0.69, 1.91], ["Si", 0.02, 0.44, 3.32], ["N", 0.24, 2.21, -2.51]]}, "notes": {"on all the methods": ["These values are for this defect alone, spread at random, with no clusters or precipitates. The higher concentrations may be far more than the crystal can dissolve.", "A charged defect comes with free carriers or with other defects that balance its charge, and their own scattering is left out, as is any heat that carriers conduct. For a shallow dopant, the free carriers can scatter more than the dopant does.", "The charge's pull on the ions is included only within the supercell. In 16 tests in r²SCAN, carrying it on to 11 Å by Coulomb's law typically raised the added resistivity by about 10% (from −4 to +21%), so it's probably a little low here, unless other charges screen that pull. The rates at the lowest frequencies typically rose by half, and at most nearly threefold, while some others fell. In 56 more tests it moved the lowest resonance by over 10% in about a tenth, and at most by a factor of two.", "In r²SCAN the guest has moved 0.6 Å off the site of the Si that it replaces, so it isn't a plain substitution.", "Spin–orbit coupling is left out.", "In r²SCAN, the added resistivity at 1e20 per cm³ changes by 1.9% without the finest mesh of wavevectors, by relaxation times, and by 1.4% if the second neighbours' own force constants come from the strain alone.", "Our conductivity of pure β-Si3N4 is about twice the measured one in r²SCAN and HSE06, and 1.5 times in PBEsol. Li and others (1999) found 69 W/(m K) across c and 180 along it, in single grains of a ceramic, and Tatsumi, Togo and Tanaka (arXiv:1612.08480), who quote that, calculated nearly the same. We haven't explained the gap, though fresh force constants in PBEsol gave our own value again within 5%. So our conductivities, and the shares by which defects lower them, may be much too high.", "The pure crystal's own force constants and scattering rates were calculated once beforehand, in 600 core-hours, which the runs below leave out.", "VASP prints its BRMIX warning once in a charged cell's first, rough run, since that starts from neutral atoms' density. That one is harmless."]}, "run_times": ["r²SCAN relaxation in VASP (84 atoms): 640 s on 16 vCPUs (Intel Xeon).", "r²SCAN force constants in VASP, 3 runs (84 atoms): 1,258 to 1,748 s each on 16 vCPUs (AMD EPYC).", "the change in the force constants, and the supercell's stability, 4 runs: 1 to 2 s each on 4 vCPUs (AMD EPYC, Intel Xeon).", "r²SCAN relaxation in VASP, 2 runs (210 atoms): 946 to 1,752 s each on 32 vCPUs (AMD EPYC).", "r²SCAN force constants in VASP, 8 runs (210 atoms): 1,121 to 2,296 s each on 32 vCPUs (AMD EPYC, Intel Xeon).", "the change in the force constants, matched between the supercells, 3 runs: 1 to 2 s each on 4 vCPUs (Intel Xeon).", "the T-matrix, and the Boltzmann equation in phono3py, 3 runs: 141 to 172 s each on 16 vCPUs (Intel Xeon).", "the scattering's phase shifts, for any resonances, 3 runs: 64 to 97 s each on 16 vCPUs (Intel Xeon).", "HSE06 relaxation in VASP (84 atoms): 1,166 s on 16 vCPUs (AMD EPYC).", "HSE06 force constants in VASP, 5 runs (84 atoms): 1,140 to 2,501 s each on 16 vCPUs (AMD EPYC, Intel Xeon).", "PBEsol relaxation in VASP (84 atoms): 346 s on 16 vCPUs (AMD EPYC).", "PBEsol force constants in VASP (84 atoms): 1,321 s on 16 vCPUs (AMD EPYC)."]}